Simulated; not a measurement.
{"formula": "Rb2PaI6", "space_group": "Fm-3m", "property": "magnetic ground state among collinear orders", "method": {"name": "r²SCAN+rVV10", "program": "dft", "known_error": "On compounds of Ce, Yb and the actinides in our tests, it told rightly whether a magnet has a net moment or is an antiferromagnet in 29 of 41, and gave moments to 30 of 43 that have no magnetic order. Its competing phases and elements may have used any of our builds. Put on one zero, their energies agreed within 0.13 meV per atom in nine of ten, but about one magnetic run in fifty ended in another state."}, "notes": ["The moments are spins alone, and a site's is that within a sphere whose radius is about 0.4 of its atom's shortest bond.", "The values with spin–orbit coupling rest on a further run, with no atom moved and the spins started along c. All the others leave it out.", "Few compounds of Pa have been made, so a missing competing phase is likelier than usual.", "A partly filled 5f shell has several states in r²SCAN, and a calculation can end in one that is up to 0.1 eV per atom above the lowest, with another gap and another ranking of the magnetic orders.", "The moments on protactinium are the spins alone, without the orbital moment, which opposes the spin and is usually as large or larger. The real moments on protactinium, and their order, may be quite different, or they may vanish.", "r²SCAN puts the filled 5f levels of protactinium too high and the empty ones too low, so the real gap may be much wider than r²SCAN's, as it was by 1.5 to 2 eV in our tests of three dioxides.", "With spin–orbit coupling a gap in r²SCAN+rVV10 is usually too narrow, so it needn't be nearer the real one than the gap without."], "caution": "Some of these results are doubtful; see the notes after them.", "values": {"magnetic_order": "antiferromagnetic", "kind_of_order_is_decided_in_this_method": true, "net_moment_μB_per_formula_unit": 0.0, "site_moments_μB": {"Pa": [1.03, -1.03]}, "with_spin_orbit": {"sizes_of_spin_moments_μB": {"Pa": 0.95}}, "without_it_on_the_same_k_points": {"sizes_of_spin_moments_μB": {"Pa": 1.03}}, "list_of_orders": [{"order": "the ground state's order (spins opposed in 2/3 of the Pa–Pa pairs at 8.33 Å)", "energy_meV_per_magnetic_atom": -0.7}, {"order": "spins opposed in half of the Pa–Pa pairs at 8.33 Å", "energy_meV_per_magnetic_atom": -0.5}, {"order": "parallel spins", "energy_meV_per_magnetic_atom": 0}, {"order": "no moments", "energy_meV_per_magnetic_atom": 606}]}, "structure": {"cell": {"a": 11.785}, "sites": [["Rb", "8c", 0.25, 0.25, 0.25], ["Pa", "4a", 0, 0, 0], ["I", "24e", 0.2558, 0, 0]], "relaxed_in": "r²SCAN+rVV10", "starting_structure": "a calculated one from the Alexandria database"}, "ground_state": {"method": "r²SCAN+rVV10", "program": "dft", "energy_above_hull_meV_per_atom": 24}, "notes_on_the_results": {"notes": ["By their coarse meshes of k-points, the list's energies can be several meV off.", "The crystal lies 24 meV per atom above another structure of this formula, one built by analogy with a form of K₂PaI₆, in space group P2_1/c.", "Spins are opposed in 2/3 of the Pa–Pa pairs at 8.33 Å and in none at 11.78 Å. The spins form alternating (100) layers, 5.9 Å apart. With its spins parallel, the net moment is 1.00 μB per formula unit, which counts the spin outside the spheres too. The spins lie 8.3 Å or more apart and hardly couple, so they would be paramagnetic at all but the lowest temperatures.", "This is the lowest state found from four collinear starts. The list's distances and energies, per Pa, are from rougher runs with fewer k-points, on the structure relaxed from parallel spins. With the full k-points, and relaxed only where that promised a gain, this state lies 0.7 meV per Pa below parallel spins. Relaxing this order promised next to no gain, so its structure is the one to which the parallel start relaxed. In the list, the state at +606 is a metal.", "The ground state's band edges weren't searched for again with spin–orbit coupling, so its gap with that may be too wide."]}}